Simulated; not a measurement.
{"series": "surface segregation, as the face changes (dopant: P; its sublattice: anion sites; crystal: GaAs; cover: none; strain: strained by +3.0% in its plane)", "what_changes": "the face", "about": "These values are gathered from the members' own records, and the series may have further members that aren't given here. A pair of members is compared in the methods that have both. The methods disagree on it if two put it in opposite orders, each by more than any stated margin, and it's otherwise too close to tell if one is within that margin. Signs are counted likewise. A percentage is null where the mean size is within the margin. Agreement between methods doesn't show that they're right.", "quantities": [{"quantity": "the segregation energy from a deep layer to the lowest site in the outermost layer of the atoms that it replaces, with any cover left in place, in eV", "methods_and_checks": ["Plane-wave PAW DFT on slabs in the DFT code, with no zero-point terms. The structures were relaxed with r²SCAN+rVV10, and any other method is a single point on those. This sort of step missed our check against measurements. Against 6 measured segregation enthalpies on Si(001) and Ge(001), r²SCAN+rVV10 was off by 0.29 eV on average (53% of their mean size), and too low in 4. On the same structures the error was 0.30 eV (53%) in HSE06-D3(BJ), 0.26 eV (47%) in rev-vdW-DF2, 0.28 eV (51%) in RPBE. Of 9 differences over 0.3 eV between those cases, r²SCAN+rVV10 had the right sign in 8, and was off by 0.39 eV (72%) on average. The references are all one laboratory's, from growth that may not have reached equilibrium, and no compound was checked. RPBE has no dispersion term, so can put a state that dispersion binds, as it does a large adsorbed molecule, far too high. The methods' agreement is therefore also counted without it. "], "members": [{"member": "(001)-c(4×4)β", "r²SCAN+rVV10": 0.34, "HSE06-D3(BJ)": 0.33, "rev-vdW-DF2": 0.36, "RPBE": 0.36, "ωB97M-V": 0.33}, {"member": "(110)", "r²SCAN+rVV10": 0.14, "HSE06-D3(BJ)": 0.12, "rev-vdW-DF2": 0.18, "RPBE": 0.18, "ωB97M-V": 0.13}], "agreement": {"margin": 0.03, "all methods but RPBE": {"on_each_member's_sign": {"agree": 2, "disagree": 0}, "on_each_pair's_order": {"agree": 1, "disagree": 0}}, "all methods": {"on_each_member's_sign": {"agree": 2, "disagree": 0}, "on_each_pair's_order": {"agree": 1, "disagree": 0}}, "HSE06-D3(BJ) against r²SCAN+rVV10": {"on_each_member's_sign": {"agree": 2, "disagree": 0}, "on_each_pair's_order": {"agree": 1, "disagree": 0}, "mean_difference": -0.015, "mean_absolute_difference_as_percent_of_the_mean_size": 6.3, "mean_absolute_difference_in_changes_between_members_as_percent_of_their_mean_size": 5.0}, "rev-vdW-DF2 against r²SCAN+rVV10": {"on_each_member's_sign": {"agree": 2, "disagree": 0}, "on_each_pair's_order": {"agree": 1, "disagree": 0}, "mean_difference": 0.03, "mean_absolute_difference_as_percent_of_the_mean_size": 12.5, "mean_absolute_difference_in_changes_between_members_as_percent_of_their_mean_size": 10.0}, "ωB97M-V against r²SCAN+rVV10": {"on_each_member's_sign": {"agree": 2, "disagree": 0}, "on_each_pair's_order": {"agree": 1, "disagree": 0}, "mean_difference": -0.01, "mean_absolute_difference_as_percent_of_the_mean_size": 4.2, "mean_absolute_difference_in_changes_between_members_as_percent_of_their_mean_size": 0.0}, "RPBE against r²SCAN+rVV10": {"on_each_member's_sign": {"agree": 2, "disagree": 0}, "on_each_pair's_order": {"agree": 1, "disagree": 0}, "mean_difference": 0.03, "mean_absolute_difference_as_percent_of_the_mean_size": 12.5, "mean_absolute_difference_in_changes_between_members_as_percent_of_their_mean_size": 10.0}}}, {"quantity": "the segregation energy from a deep layer to the lowest site in the second outermost layer of the atoms that it replaces, with any cover left in place, in eV", "methods_and_checks": ["Plane-wave PAW DFT on slabs in the DFT code, with no zero-point terms. The structures were relaxed with r²SCAN+rVV10, and any other method is a single point on those. This sort of step missed our check against measurements. Against 6 measured segregation enthalpies on Si(001) and Ge(001), r²SCAN+rVV10 was off by 0.29 eV on average (53% of their mean size), and too low in 4. On the same structures the error was 0.30 eV (53%) in HSE06-D3(BJ), 0.26 eV (47%) in rev-vdW-DF2, 0.28 eV (51%) in RPBE. Of 9 differences over 0.3 eV between those cases, r²SCAN+rVV10 had the right sign in 8, and was off by 0.39 eV (72%) on average. The references are all one laboratory's, from growth that may not have reached equilibrium, and no compound was checked. RPBE has no dispersion term, so can put a state that dispersion binds, as it does a large adsorbed molecule, far too high. The methods' agreement is therefore also counted without it. "], "members": [{"member": "(001)-c(4×4)β", "r²SCAN+rVV10": 0.1, "HSE06-D3(BJ)": 0.09, "rev-vdW-DF2": 0.1, "RPBE": 0.1, "ωB97M-V": 0.08}, {"member": "(110)", "r²SCAN+rVV10": -0.01, "HSE06-D3(BJ)": -0.03, "rev-vdW-DF2": 0.0, "RPBE": -0.01, "ωB97M-V": -0.02}], "agreement": {"margin": 0.03, "all methods but RPBE": {"on_each_member's_sign": {"agree": 1, "disagree": 0, "too_close_to_tell": 1}, "on_each_pair's_order": {"agree": 1, "disagree": 0}}, "all methods": {"on_each_member's_sign": {"agree": 1, "disagree": 0, "too_close_to_tell": 1}, "on_each_pair's_order": {"agree": 1, "disagree": 0}}, "HSE06-D3(BJ) against r²SCAN+rVV10": {"on_each_member's_sign": {"agree": 1, "disagree": 0, "too_close_to_tell": 1}, "on_each_pair's_order": {"agree": 1, "disagree": 0}, "mean_difference": -0.015, "mean_absolute_difference_as_percent_of_the_mean_size": 27.3, "mean_absolute_difference_in_changes_between_members_as_percent_of_their_mean_size": 9.1}, "rev-vdW-DF2 against r²SCAN+rVV10": {"on_each_member's_sign": {"agree": 1, "disagree": 0, "too_close_to_tell": 1}, "on_each_pair's_order": {"agree": 1, "disagree": 0}, "mean_difference": 0.005, "mean_absolute_difference_as_percent_of_the_mean_size": 9.1, "mean_absolute_difference_in_changes_between_members_as_percent_of_their_mean_size": 9.1}, "ωB97M-V against r²SCAN+rVV10": {"on_each_member's_sign": {"agree": 1, "disagree": 0, "too_close_to_tell": 1}, "on_each_pair's_order": {"agree": 1, "disagree": 0}, "mean_difference": -0.015, "mean_absolute_difference_as_percent_of_the_mean_size": 27.3, "mean_absolute_difference_in_changes_between_members_as_percent_of_their_mean_size": 9.1}, "RPBE against r²SCAN+rVV10": {"on_each_member's_sign": {"agree": 1, "disagree": 0, "too_close_to_tell": 1}, "on_each_pair's_order": {"agree": 1, "disagree": 0}, "mean_difference": 0.0, "mean_absolute_difference_as_percent_of_the_mean_size": 0.0, "mean_absolute_difference_in_changes_between_members_as_percent_of_their_mean_size": 0.0}}}]}